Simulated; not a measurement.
{"formula": "PdCl2", "space_group": "Pnnm", "property": "spin–orbit splittings at the band edges", "method": {"name": "r²SCAN with spin–orbit coupling", "program": "dft", "known_error": "In our tests on 11 semiconductors with no atom heavier than tellurium, r²SCAN's split-off energies were typically 5% under the measured ones (in Carrier and Wei, arXiv:cond-mat/0403409), while its gaps are usually too narrow, and its spin splittings have had only one test against measurement (Sakano et al., arXiv:1205.3005)."}, "notes": ["The bands, and so the gap, were made self-consistent with spin–orbit coupling, with no atom moved.", "The crystal has an inversion, which with time reversal keeps every level twofold, so no band's spins are split.", "Coordinates of k are in the reciprocal axes of the conventional cell.", "The remaining notes are on the crystal's structure and ground state.", "A real form can lie above another if it is made at high pressure or temperature. DFT can also misrank two forms, as r²SCAN puts rutile above anatase, and hcp Co above bcc."], "caution": "The crystal's structure or ground state is in some doubt; see the notes after the results.", "values": {"r²SCAN_gap_without_the_coupling_eV": 0.98, "r²SCAN_gap_with_the_coupling_eV": 0.98, "valence_top_at": "Γ", "conduction_bottom_at": "near k = (0, 0, 0.26)", "valence_spin_splitting_meV": 0, "valence_spin_splitting_coefficient_α_eV_Å": 0, "conduction_spin_splitting_meV": 0, "conduction_spin_splitting_coefficient_α_eV_Å": 0}, "structure": {"cell": {"a": 3.675, "b": 10.851, "c": 3.374}, "sites": [["Pd", "2a", 0, 0, 0], ["Cl", "4g", 0.3325, 0.3654, 0]], "relaxed_in": "r²SCAN+rVV10", "starting_structure": "a measured one from the Crystallography Open Database"}, "ground_state": {"method": "r²SCAN+rVV10", "program": "dft", "energy_above_hull_meV_per_atom": 36, "magnetic_order": "none"}, "notes_on_the_results": {"notes": ["Without the coupling, neither edge is a threefold level that lies clear of the other bands, so no split-off energy is given.", "The remaining notes are on the crystal's structure and ground state.", "The crystal lies 36 meV per atom above another structure of this formula, one from the Materials Project in space group P2_1/c.", "In our tests on compounds of Rh, Ir, Pd, Pt or Au with oxygen or a halogen, so narrow a gap in r²SCAN+rVV10 was typically 45 to 65% narrower than HSE06's, which may itself be too wide."]}, "run_times": {"this_property": ["r²SCAN single point, 2 runs (6 atoms): 6 s (72 k-points) and 14 s (300 k-points) on 4 vCPUs (Intel Xeon).", "r²SCAN single point with band energies, 3 runs (6 atoms, 72 k-points): from 11 s (bands at 15 k-points) to 20 s (bands at 111 k-points) on 4 vCPUs (Intel Xeon), summing to 49 s.", "r²SCAN+SOC single point with band energies (6 atoms, 72 k-points, with a search for the band edges over many further k-points): 13 s on 16 vCPUs (Intel Xeon).", "Together these used 8.1 vCPU-minutes."]}}